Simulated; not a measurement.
{"formula": "GdAg2", "space_group": "I4/mmm", "property": "relaxed structure and ground state", "method": {"name": "AM05", "program": "VASP 6.6.1", "in_general": "The crystal is relaxed with density functional theory in VASP, a plane-wave PAW code, using AM05, a GGA functional, with spin. DFT starts from a learned potential's guess (PET-MAD or PET-OMat) where that lies near the starting structure, and from the starting structure too where the guess goes far. A few collinear magnetic orders are tried wherever a moment survives, and the relaxation keeps the starting symmetry unless such an order lowers it. All this is at 0 K, for perfectly ordered crystals, without zero-point energy, spin–orbit coupling, a Hubbard U or long-range dispersion forces. VASP gives the energies, forces and stresses, and our own optimiser moves the atoms and the cell, with the stress corrected for the finite cutoff."}, "structure": {"cell": {"a": 3.696, "c": 9.264}, "sites": [["Gd", "2a", 0, 0, 0], ["Ag", "4e", 0, 0, 0.3268]], "relaxed_in": "AM05", "starting_structure": "a measured one from the Crystallography Open Database", "before_relaxation": {"space_group": "I4/mmm", "cell": {"a": 3.743, "c": 9.352}, "sites": [["Gd", "2a", 0, 0, 0], ["Ag", "4e", 0, 0, 0.327]]}}, "values": {"volume_Å3_per_atom": 21.1, "density_g_per_cm3": 9.79, "formation_energy_eV_per_atom": -0.279, "band_gap_eV": 0.0, "magnetic_order": "antiferromagnetic", "net_spin_moment_μB_per_formula_unit": 0.0, "largest_atomic_spin_moment_μB": 6.98}, "measured": ["Measured at an unlisted temperature: a = 3.743 Å and c = 9.352 Å (Gignoux et al., Journal of Magnetism and Magnetic Materials, 1991; COD 1509804). The relaxed volume is 3.4% smaller. In the measured cell, the relaxed fractional coordinates put every atom within 0.01 Å of its measured place."], "notes_on_the_results": {"notes": ["Relaxed GdAg₂: space group I4/mmm, 3 atoms in the primitive cell, 21.10 Å³ per atom, 9.79 g/cm³", "Neighbours: Gd has 10 Ag (2 at 3.03 and 8 at 3.07 Å) and 4 Gd at 3.70 Å. Ag has 5 Ag (4 at 2.98 and 1 at 3.21 Å) and 5 Gd (1 at 3.03 and 4 at 3.07 Å).", "Formation energy: −0.279 eV per atom, from hcp Gd (space group P6_3/mmc, antiferromagnetic in AM05, unlike the real metal) and fcc Ag (space group Fm-3m).", "Magnetism: antiferromagnetic, with no net moment. Spins are opposed in all of the Gd–Gd pairs at 3.70 Å and in none at 5.23 Å. The spins form alternating (110) layers, 2.6 Å apart. The moments within atomic spheres, whose radii are about 0.4 of each atom's shortest bond and so grow with it, are Gd ±6.98 μB.", "This is the lowest state found from five collinear starts. On the structure relaxed from parallel spins, rougher runs with fewer k-points give the states these energies in meV per Gd, by the share of Gd–Gd pairs that are opposed: this order (all at 3.69 Å and half at 5.31 Å), −5.6; half at 3.69 Å and half at 5.31 Å, −5.4; half at 3.69 Å and 1/4 at 5.31 Å, −4.1; none at 3.69 Å and all at 5.31 Å, −0.7; parallel, 0. With each relaxed and with the full k-points, this state lies 7.0 meV per Gd below parallel spins.", "Band gap (AM05): none, so it is a metal. The density of states at the Fermi level, averaged over about 0.1 eV, is 0.50 per eV per atom."]}, "run_times": {"this_calculation": ["VASP, AM05 single point, 10 runs (spin-polarised): from 30 s (3 atoms, 75 k-points, light settings) to 6.5 min (6 atoms, 800 k-points) on 16 vCPUs, summing to 22 min.", "The learned potential PET-OMat, finite-difference Hessian to precondition DFT's relaxation, 3 runs: from 7 s to 8 s (both of those: 3 atoms) on 4 vCPUs (Intel Xeon), summing to 22 s.", "VASP, AM05 relaxation, 3 runs (spin-polarised, 3 steps): from 1.8 min (3 atoms, 288 k-points) to 12 min (6 atoms, 800 k-points) on 16 vCPUs, summing to 17 min.", "VASP, AM05 single point with band energies (6 atoms, 800 k-points, bands at 166 k-points, spin-polarised): 8.6 min on 16 vCPUs (AMD EPYC).", "Together these used 13 vCPU-hours."]}}